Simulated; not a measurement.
{"fragment": "PF3", "formula": "PF3", "covered_by": "Si*, 20 in the cell, or 13.0 a nm²", "face": "NiSi(111)", "about": "Part of a network of reactions for the thermal atomic layer deposition of NiSi on itself. The slab was cut from the crystal at rev-vdW-DF2's lattice (a = 5.156, b = 3.364, c = 5.600 Å), and is 8.2 Å thick, with its lowest 57% of atoms held and Ni and Si outermost. In rev-vdW-DF2 it had the lowest surface energy, by only 1 to 3%, of 39 endings of 9 low-index faces that aren't polar, each in its smallest cell, at chemical potentials midway between those of the film's equilibria with its two neighbouring solids. In rev-vdW-DF2's tests of this slab with Cl, CO and an adatom, a finer k-mesh than the energies' moved an energy of adsorption by up to 0.01 eV (0.8%), a wider cell (where the site was the same) by 0.009 eV (0.7%), and more held layers by 0.03 eV (2.3%), where the percentages are of those energies' mean size.", "method": "Plane-wave PAW DFT in our DFT code. rev-vdW-DF2 made the structures and vibrations, from starts that learned potentials proposed, and r²SCAN+rVV10, optB88-vdW and RPBE are single points on those structures. optB88-vdW is close kin to rev-vdW-DF2, so their agreement shows little. RPBE has no dispersion, so it binds large fragments too weakly, to the slab and to each other. A star marks what is adsorbed. Energies are electronic, with no zero-point energy unless they say so. PET-MAD ran with D3 dispersion. The slab is Ni56Si64, with its lowest 68 atoms held, in a cell of 1.54 nm² by 27.5 Å, with a dipole correction. Its k-mesh is 2×2 shifted for structures and 3×3 shifted for energies, which are extrapolated from a Gaussian smearing of 0.2 eV. Each energy had a search for lower electronic states. rev-vdW-DF2's also tested for a magnet, and the other methods have spin only where it found one. In a bond or a structure the slab's atoms are marked (s) and the layer's (l), and z is from the slab's highest atom under the layer alone. Atoms count as bonded within 1.22 times the sum of their covalent radii plus 0.1 Å, and hollows of different stacking aren't told apart. Wavenumbers are with the slab held still, so by the reduced mass the stretch of a bond to one of its atoms is too low, by up to about half where that atom is much the lighter. The layer is held still too, so the stretch of a heavy atom's bond to one of its light atoms can be several times too low. The layer serves as the surface. Its atoms stay near their places in the lowest arrangement found in which all touch the slab, and none of the slab's moves by over about 1.8 Å. Each energy is taken against that layer alone. Whatever the equation names is added to the whole layer. Whether such a layer would form, or last at a process's temperature, isn't tested here.", "the_layer_alone_in_rev-vdW-DF2": {"copies_by_their_bonds": {"Si to 2 Si": 5, "Si to 1 Ni and 1 Si": 5, "Si to 1 Ni and 2 Si": 4, "Si to 2 Ni and 1 Si": 3, "Si to 1 Si": 2, "Si to 1 Ni and 3 Si": 1}, "contacts_of_bonding_length_between_copies": {"Si–Si": 28}}, "known_errors": ["Against 9 binding energies of H, O and small molecules on Ru, Rh and Ir, derived from measurements, the mean absolute error was 0.33 eV (29% of the mean size) in rev-vdW-DF2, 0.49 (43%) in r²SCAN+rVV10, 0.33 (29%) in optB88-vdW and 0.29 (25%) in RPBE. In rev-vdW-DF2, all of them were too strong. RPBE's error is mostly that of NH₃ and two alkanes, which it binds too weakly or not at all. In rev-vdW-DF2, 7 differences between them of over 0.2 eV (0.61 on average) were 25% off, and 100% had the right sign. So rev-vdW-DF2 missed our pass mark (0.2 eV and 25%, with differences under 50% off and 85% right in sign). Trends between faces are barely tested. No measured case had a halogen, a precursor or a large ligand, or was on Mo or a compound.", "That check is of clean faces. Among spectators only two values were checked, water's binding among O on Ru and CO's barrier to burning among O on Rh (with 0.44 of a layer, against the measured 0.5), and the mean absolute error was 0.18 eV (20% of the mean size) in rev-vdW-DF2, 0.33 (37%) in r²SCAN+rVV10, 0.18 (21%) in optB88-vdW and 0.27 (30%) in RPBE. These are too few for a pass.", "A lower arrangement may exist. A fragment that is no step's reactant has seldom had such a start.", "Of 161 random states and tops on covered faces, a search twice as long from another seed found one lower by over 0.1 eV for 29 (18%), by 1.12 eV at most, and only a higher one for 25. It found one for 1 of the 2 that had none.", "In 14 random cases with no spin in the narrower cells, VASP's r²SCAN+rVV10 gave the saddles' heights over their two ends within 0.008 eV of this program's on average (1.0% of their mean size), and 0.04 eV at worst."], "search": "The learned potential PET-MAD relaxed 112 starts, and then 64 changes to the lowest. Another learned potential relaxed the lowest again, with more starts. DFT relaxed 4 of the proposed structures.", "reaction": "PF3(g) → PF3*", "its_energy_eV": {"covered": {"rev-vdW-DF2": -0.32, "r²SCAN+rVV10": -0.43, "optB88-vdW": -0.35, "RPBE": 0.26, "range": "0.69 eV, 203% of their mean size (0.11 eV without RPBE)", "signs": "differ, but only by RPBE's"}, "clean": {"rev-vdW-DF2": -0.84, "r²SCAN+rVV10": -1.15, "optB88-vdW": -0.81, "RPBE": -0.3}}, "rise_from_the_clean_face_eV": {"rev-vdW-DF2": 0.52, "r²SCAN+rVV10": 0.71, "optB88-vdW": 0.46, "RPBE": 0.56, "range": "0.25 eV, 44% of their mean size (0.25 eV without RPBE)", "signs": "agree"}, "in_rev-vdW-DF2": {"bonded": "P to 2 Si", "bonded_on_the_clean_face": "P to 1 Ni", "bonds_to_the_slab_Å": {"P2–Si(l)": [2.6, 2.72]}, "own_bonds_Å": {"F1–P2": 1.62, "P2–F3": 1.61, "P2–F4": 1.59}, "bader_charge_e": -0.29, "bader_charges_e": {"F1": -0.8, "P2": 2.11, "F3": -0.8, "F4": -0.8}, "work_function_eV": {"the_layer_alone": 4.51, "with_it": 4.8}, "wavenumbers_cm-1": "39 51 68 90 133 180 314 350 456 689 723 784", "structure_Å": "F1 0.00 0.00 4.24; P2 -1.05 1.01 3.53; F3 -0.45 2.26 4.36; F4 -2.28 0.65 4.48; Si(l) -1.25 -0.90 1.60; Si(l) -2.31 2.63 1.94"}, "notes": ["Some of the clean face's values are from a cell of another width."], "run_times": ["a search for a fragment's layers with the learned potential PET-MAD (148 atoms): 4,664 s on 16 vCPUs (AMD EPYC).", "anneals by molecular dynamics, and relaxations with a learned potential, and not DFT (140 atoms): 184 s on one shared H100.", "relaxations with a learned potential, and not DFT, 2 runs (140 to 144 atoms): 2 to 30 s each on one shared H100.", "rev-vdW-DF2 relaxation of a slab in our DFT code, 8 runs (140 to 144 atoms): 218 to 1,761 s each on 16 vCPUs (AMD EPYC, Intel Xeon).", "rev-vdW-DF2 single point on a slab in our DFT code, with a search for lower electronic states, 5 runs (140 to 144 atoms): 43 to 2,441 s each on 16 vCPUs (AMD EPYC, Intel Xeon).", "a search for a fragment's poses with the learned potential PET-MAD (144 atoms): 994 s on 16 vCPUs (Intel Xeon).", "r²SCAN+rVV10 single point on a slab in our DFT code, with a search for lower electronic states, 2 runs (140 to 144 atoms): 298 to 308 s each on 16 vCPUs (AMD EPYC).", "optB88-vdW single point on a slab in our DFT code, with a search for lower electronic states, 2 runs (140 to 144 atoms): 383 to 410 s each on 16 vCPUs (Intel Xeon).", "RPBE single point on a slab in our DFT code, with a search for lower electronic states, 2 runs (140 to 144 atoms): 78 to 142 s each on 16 vCPUs (AMD EPYC, Intel Xeon).", "rev-vdW-DF2 force constants of an adsorbate by finite differences in our DFT code (144 atoms): 1,341 s on 16 vCPUs (Intel Xeon)."]}